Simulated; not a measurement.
{"formula": "Sc2Sn", "space_group": "Pnma", "property": "Mössbauer parameters", "of": {"nucleus": "119Sn"}, "method": {"name": "r²SCAN", "program": "dft", "known_error": "In our tests its isomer shifts missed 27 measured ones by 0.12 mm/s on average, and its splittings were typically a quarter off, and too large for tin(II)."}, "notes": ["The parameters are for atoms at rest. Velocities are for the γ ray of 23.87 keV. The splitting has the sign of eQVzz, for the excited level's tabulated quadrupole moment Q of −132 mb (Stone, IAEA, INDC(NDS)-0833, 2021).", "The hyperfine field rests on the calculated magnetic order, leaves out its orbital and dipolar parts, and isn't given as a value. At Sb in Pd₂MnSb it was 15% too large (Phys. Rev. C 13, OSTI 7362589).", "The isomer shift is against CaSnO₃ or SnO₂, from the density at the nucleus by a straight line that is fitted to the measured shifts of 27 sites. How well it ranks similar crystals hasn't been tested.", "Spin–orbit coupling is left out, which can move the gradients at and beside Sn. In our tests it moved some heavy elements' by next to nothing, and Bi's in Bi₂Se₃ by over half.", "The gradients are those of the magnetic state, whose order, uneven filling of the orbitals or slight distortion can give a site a gradient or an asymmetry that the structure's symmetry forbids."], "caution": "The crystal's structure or ground state is in some doubt; see the notes after the results.", "values": {"sites": {"Sn": {"isomer_shift_mm_per_s": 1.73, "quadrupole_splitting_mm_per_s": -0.94, "Vzz_1e21_V_per_m2": 10.8, "asymmetry": 0.55, "Vzz_axis": "at 79° to its shortest bond (to Sc)", "contact_hyperfine_field_T": null}}}, "structure": {"cell": {"a": 6.287, "b": 4.588, "c": 9.56}, "sites": [["Sc", "4c", 0.0819, 0.25, 0.2086], ["Sc", "4c", 0.1607, 0.25, 0.5453], ["Sn", "4c", 0.1931, 0.25, 0.8695]], "relaxed_in": "r²SCAN", "starting_structure": "a calculated one from the Alexandria database"}, "ground_state": {"method": "r²SCAN", "program": "dft", "energy_above_hull_meV_per_atom": 43, "magnetic_order": "ferromagnetic", "kind_of_order_is_decided_in_this_method": false}, "notes_on_the_results": {"notes": ["At Sn the calculation gives a contact hyperfine field of −2.5 T, counted as positive along the crystal's net spin moment.", "By Löwdin's projections, Sn's valence shell holds 1.42 s and 3.48 p electrons, of which the p orbital along the axis of Vzz holds 1.11 electrons, and the two across it 1.19 each on average. These counts move charge from anions to cations, so they compare only between sites with like neighbours, and to about 0.03 electron. In our tests an imbalance of under 0.2 electron followed the gradient poorly. In a few test crystals an s electron was worth about +3.6 mm/s of shift, and a p electron −0.4.", "The remaining notes are on the crystal's structure and ground state.", "The magnetic order is undecided, since the lowest states are too close to rank with confidence. DFT often gives a metal weak moments that the real one lacks, so this one's may not be real."]}, "run_times": {"this_property": ["r²SCAN single point with electric field gradients, 2 runs (12 atoms, spin-polarised): 36 s (320 k-points) and 61 s (700 k-points) on 16 vCPUs (AMD EPYC).", "r²SCAN single point (12 atoms, 320 k-points, spin-polarised): 46 s on 16 vCPUs (AMD EPYC).", "Together these used 38 vCPU-minutes."]}}